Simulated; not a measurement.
{"formula": "Y2Au6Ga", "space_group": "P-3m1", "property": "relaxed structure and formation energy", "method": {"name": "r²SCAN", "program": "our DFT code", "known_error": "On alloys and other crystals with few anions or none in our tests, it missed measured formation enthalpies by 0.05 eV per atom and volumes by 1.5% on average. Its competing phases and elements may have used any of our builds. Put on one zero, their energies agreed within 0.13 meV per atom in nine of ten, but about one magnetic run in fifty ended in another state."}, "notes": ["A learned potential took the relaxation's first steps, and DFT finished it. No distortion of lower symmetry was looked for, except any that an order of spins or orbitals brings, so the crystal may be unstable against one.", "The values with spin–orbit coupling rest on a further run, with no atom moved. All the others leave it out. In our tests on six compounds, our DFT code and VASP differed by 0.01 eV per atom on average in the coupling's effect on the formation energy.", "The hull is built from a list of measured and predicted phases of these elements, in the same method. Most of those were relaxed by a learned potential and then loosely by DFT, which in a few left the potential's cell as it was.", "In our tests the cohesive energies of 22 transition metals missed by 0.4 eV per atom on average, and a compound carries its elements' errors in proportion.", "The states at the Fermi level are averaged over about 0.1 eV.", "The formation energy is relative to hcp Y (ferromagnetic in r²SCAN, unlike the real metal; the moments lower that metal by about 40 meV per Y atom), fcc Au and α-Ga.", "Our list of phases has no other structure of this formula, so none was compared."], "structure": {"cell": {"a": 6.256, "c": 5.346}, "sites": [["Y", "2d", "1/3", "2/3", 0.1778], ["Au", "6i", 0.1827, 0.8173, 0.6927], ["Ga", "1a", 0, 0, 0]], "relaxed_in": "r²SCAN", "before_relaxation": {"source": "a guess, made by putting other elements into a known structure and scaling its cell", "space_group": "P-3m1", "cell": {"a": 6.274, "c": 5.432}, "sites": [["Y", "2d", "1/3", "2/3", 0.1759], ["Au", "6i", 0.1788, 0.8212, 0.6957], ["Ga", "1a", 0, 0, 0]]}}, "values": {"formation_energy_eV_per_atom": -0.65, "energy_above_hull_meV_per_atom": 51, "cohesive_energy_eV_per_atom": 4.16, "band_gap_eV": 0.0, "states_at_fermi_level_per_eV_per_atom": 0.38, "unenhanced_sommerfeld_coefficient_mJ_per_K2_per_mol_of_atoms": 0.89, "density_g_per_cm3": 13.1, "volume_Å3_per_atom": 20.13, "magnetic_order": "none", "formation_energy_with_spin_orbit_eV_per_atom": -0.661, "band_gap_with_spin_orbit_eV": 0.0, "states_at_fermi_level_with_spin_orbit_per_eV_per_atom": 0.38, "dimensions_of_bonding": 3, "is_polar": false, "nearest_neighbours_Å": {"Au–Ga": 2.57, "Y–Au": 3.06}, "neighbours": {"Y": "12 Au (3 at 3.06, 3 at 3.20 and 6 at 3.21 Å) [distorted anticuboctahedron]", "Au": "1 Ga at 2.57 Å, 4 Au (2 at 2.83 and 2 at 2.86 Å) and 4 Y (1 at 3.06, 1 at 3.20 and 2 at 3.21 Å)", "Ga": "6 Au at 2.57 Å [octahedron, angles 84 to 96°]"}, "shortest_distances_of_other_pairs_Å": {"Y–Ga": 3.73}, "lowest_mixture_of_other_formulas": [{"formula": "YAu3", "space_group": "Pmmn", "share_of_atoms": 0.642, "formation_energy_eV_per_atom": -0.759, "structure_is_from": "the Materials Project"}, {"formula": "YAu2Ga2", "space_group": "P4/nmm", "share_of_atoms": 0.185, "formation_energy_eV_per_atom": -0.667, "structure_is_from": "OQMD"}, {"formula": "Y2Au9Ga3", "space_group": "C2/c", "share_of_atoms": 0.173, "formation_energy_eV_per_atom": -0.525, "structure_is_from": "Alexandria"}], "energy_above_that_mixture_meV_per_atom": 51}, "notes_on_the_results": {"notes": ["No lower state came from starting with parallel or opposed spins."]}, "run_times": {"relaxation_and_ground_state": ["The learned potential PET-MAD, first guess at the structure, which DFT may not use (9 atoms): 11 s on 4 vCPUs (Intel Xeon).", "Our DFT code, r²SCAN single point, 8 runs (9 atoms): from 7 s (180 k-points, light settings) to 17 s (180 k-points, spin-polarised, light settings) on 4 vCPUs (AMD EPYC), summing to 1.7 min.", "Our DFT code, r²SCAN single point, 4 runs (18 atoms, spin-polarised, light settings): from 12 s to 21 s (both of those: 144 k-points) on 16 vCPUs, summing to 60 s.", "Our DFT code, r²SCAN relaxation (9 atoms, 243 k-points, 5 steps): 10 s on 16 vCPUs (AMD EPYC).", "Our DFT code, r²SCAN single point with band energies (9 atoms, 384 k-points, bands at 142 k-points): 12 s on 16 vCPUs (AMD EPYC).", "Our DFT code, r²SCAN single point with density of states (9 atoms, 150 k-points, 1,200-point k-mesh for the density of states): 8 s on 16 vCPUs (AMD EPYC).", "Our DFT code, r²SCAN+SOC single point with density of states (9 atoms, 150 k-points, 1,200-point k-mesh for the density of states): 24 s on 16 vCPUs (AMD EPYC).", "Together these used 38 vCPU-minutes."]}}